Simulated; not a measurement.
{"formula": "AgRu(SO4)2", "space_group": "C2/m", "property": "Bader charges", "method": {"name": "r²SCAN, with Bader's analysis of the density", "program": "our DFT code", "known_error": "In our tests on over 100 crystals, our DFT code's and VASP's mean charges of an element differed by 0.01 e in the median, and by about 0.3 e at most, in perchlorates, where our DFT code's match a calculation with all the electrons."}, "notes": ["Sites are numbered by element in the order of the structure's list, and are given only where an element's atoms differ by 0.05 e or more.", "A Bader charge is not an oxidation state: in a salt it's usually smaller, and in an alloy it also counts how the atoms share the space.", "Our own script averages the atoms' charges, and gives any maximum of the density on a bond between two like atoms of a non-metal or metalloid to those atoms.", "The remaining notes are on the crystal's structure and ground state.", "r²SCAN can choose the wrong magnetic order, or give one to a crystal that really has none."], "caution": "The crystal's structure or ground state is in some doubt; see the notes after the results.", "structure": {"cell": {"a": 8.05, "b": 5.175, "c": 7.312, "beta": 89.38}, "sites": [["Ag", "2a", 0, 0, 0], ["Ru", "2c", 0, 0, 0.5], ["S", "4i", 0.3619, 0, 0.2859], ["O", "4i", 0.252, 0, 0.4476], ["O", "4i", 0.2829, 0, 0.1099], ["O", "8j", 0.0248, 0.2666, 0.7026]], "relaxed_in": "r²SCAN", "starting_structure": "a calculated one, made by putting other elements into a structure from the Materials Project or the Crystallography Open Database and relaxing it with the learned potential PET-OMat"}, "values": {"mean_charges_e": {"Ag": 0.82, "Ru": 1.71, "S": 4.05, "O": -1.33}, "charges_of_unlike_sites_e": {"O1": -1.34, "O2": -1.37, "O3": -1.3}, "mean_basin_volumes_Å3": {"Ag": 19.6, "Ru": 11.9, "S": 3.7, "O": 13.9}}, "ground_state": {"method": "r²SCAN", "program": "our DFT code", "energy_above_hull_meV_per_atom": 0, "magnetic_order": "antiferromagnetic"}, "notes_on_the_results": {"notes": ["The remaining notes are on the crystal's structure and ground state.", "Without a U, the gap in r²SCAN of a compound with moments on an open d shell can be several times too narrow.", "The ground state leaves out spin–orbit coupling, which is strong on Ru, and can change or remove the moments, and with them the order and any gap."]}, "run_times": {"this_property": ["Our DFT code, r²SCAN single point with Bader charges (24 atoms, 144 k-points, spin-polarised): 63 s on 16 vCPUs (AMD EPYC)."]}}